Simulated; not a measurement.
{"material": "amorphous Ge₁₀Se₈₀Te₁₀", "nominal_atomic_percent": {"Ge": 10.0, "Se": 80.0, "Te": 10.0}, "how_its_cells_were_made": "A learned potential (a NEP) cooled 6 melts of about 100 atoms (starting temperature 1200 K) at 0.7 K/ps, under 0.3 GPa, and another, PET-MAD, annealed them. VASP, in r²SCAN+rVV10 without spin, then relaxed each glass's atoms and volume at 0 K. The melts were cooled under a load, which was chosen to bring six trial glasses near their measured densities. So fast a quench leaves more disorder than a real glass has, and the composition may really crystallise or unmix.", "cell": "Number 2 of 6. One cell's values scatter about the glass's.", "atoms_in_the_cell": {"Ge": 10, "Se": 80, "Te": 10}, "structure": {"method": "A learned potential's quench, last relaxed in r²SCAN+rVV10 by our DFT code.", "cubic_cell_side_angstrom": 14.704, "positions_angstrom": {"Ge": [[1.61, 1.28, 13.87], [10.18, 4.25, 12.01], [9.51, 14.1, 9.57], [12.78, 11.72, 2.48], [10.67, 7.46, 3.25], [9.28, 6.95, 9.95], [11.9, 4.48, 1.8], [0.17, 13.8, 0.75], [5.5, 11.68, 2.96], [1.29, 9.49, 3.34]], "Se": [[7.26, 9.28, 8.71], [12.7, 8.14, 9.94], [2.24, 3.27, 0.54], [11.89, 7.4, 6.88], [13.57, 11.89, 0.26], [13.06, 7.71, 12.32], [7.71, 4.14, 5.42], [6.71, 10.23, 14.38], [6.36, 12.51, 10.98], [4.35, 3.59, 3.29], [1.76, 12.17, 9.34], [5.42, 8.62, 10.04], [13.35, 11.3, 10.65], [10.2, 12.88, 11.49], [6.14, 9.48, 5.67], [3.71, 5.75, 4.0], [14.69, 5.9, 4.99], [8.25, 2.76, 1.98], [8.7, 2.38, 11.79], [3.29, 6.92, 2.01], [7.06, 12.84, 4.4], [3.3, 12.64, 3.2], [8.14, 7.25, 7.9], [2.92, 4.82, 9.99], [2.39, 10.94, 1.77], [5.52, 9.37, 3.38], [11.77, 14.33, 12.35], [6.65, 1.49, 9.02], [13.2, 4.22, 7.8], [10.6, 13.91, 7.45], [7.62, 6.58, 11.62], [9.23, 6.04, 13.26], [6.07, 0.05, 13.04], [12.84, 2.18, 4.61], [12.23, 6.36, 0.37], [2.6, 1.43, 5.79], [3.5, 12.21, 6.11], [0.48, 4.2, 6.52], [6.96, 3.32, 14.65], [4.43, 0.73, 9.04], [14.09, 2.99, 9.71], [10.56, 8.94, 10.37], [12.2, 3.63, 13.08], [2.4, 2.34, 2.93], [6.23, 3.8, 8.74], [10.13, 14.47, 0.6], [0.74, 0.19, 6.5], [11.09, 11.61, 7.61], [10.71, 8.69, 5.31], [1.26, 9.87, 13.45], [3.92, 11.87, 8.43], [2.41, 9.04, 5.34], [13.9, 3.55, 2.67], [0.59, 7.63, 12.82], [2.49, 1.79, 11.79], [1.0, 7.44, 2.07], [13.9, 13.28, 11.71], [5.66, 3.66, 6.46], [3.33, 6.03, 8.0], [10.71, 5.06, 9.84], [9.78, 1.76, 9.74], [8.32, 0.47, 2.1], [0.31, 14.16, 3.1], [10.67, 5.14, 3.71], [7.36, 6.35, 4.73], [9.69, 12.21, 0.46], [13.32, 11.59, 8.26], [8.82, 8.18, 1.91], [2.39, 13.86, 14.6], [13.8, 10.27, 4.04], [5.81, 12.15, 0.64], [10.44, 11.21, 2.48], [4.91, 8.78, 14.02], [11.59, 3.02, 6.31], [12.71, 13.89, 3.43], [0.29, 4.51, 0.39], [10.79, 3.02, 0.25], [13.99, 1.0, 14.3], [7.39, 13.1, 8.98], [12.66, 8.0, 2.03]], "Te": [[14.54, 8.03, 6.39], [4.67, 14.41, 5.61], [1.13, 14.66, 9.0], [3.46, 10.02, 12.28], [4.19, 14.26, 11.37], [8.28, 10.76, 5.35], [3.4, 8.51, 8.49], [0.5, 5.05, 10.69], [7.3, 6.16, 2.15], [5.22, 1.55, 0.21]]}}, "density": {"method": "The volume that VASP's r²SCAN+rVV10 gave after the learned potential's quench.", "known_error": "It was about 4% under the measured density in 32 chalcogenide glasses and films.", "g_per_cm3": 4.35}, "thermal_conductivity": {"method": "Calculated by the harmonic theory of Allen and Feldman, in r²SCAN+rVV10 without spin, by our plane-wave PAW DFT code. That relaxed the cell's atoms again at its volume, to 0.003 eV/Å, and found its force constants by perturbation theory, at 300 eV and Γ. They were interpolated to 4×4×4 wavevectors, with the long-ranged forces of the Born charges. A mode's diffusivity sums its couplings to the others by the heat flux, and we gave that sum's delta function a Gaussian's standard deviation of 0.35 meV, which is four spacings of the lower half of the modes. The modes have Bose–Einstein statistics, and the structure is frozen at every temperature. Anharmonicity, the long free paths of sound waves, any electrons' heat and a film's interfaces are left out.", "known_error": "It usually reads low, and it failed its check on changes. For about 35 chalcogenide glasses and films at room temperature, it gave a median of about 0.75 of the measured value, and 0.6 to 1.15 for eight in ten. Most bulk selenides read about 0.7, as did Ge₂Sb₂Te₅, the best-measured film, while one laboratory's films and two Te-rich glasses mostly read high. It followed the changes among bulk Ge–Ga–Se glasses, but among like tellurides it did worse than assuming none. Other temperatures are unchecked, and many such glasses soften or crystallise below 600 K.", "at_300_k_w_per_m_k": 0.126, "along_x_y_and_z_at_300_k_w_per_m_k": [0.136, 0.12, 0.12], "by_temperature_w_per_m_k": {"100 K": 0.117, "150 K": 0.122, "200 K": 0.124, "250 K": 0.125, "300 K": 0.126, "400 K": 0.126, "500 K": 0.126, "600 K": 0.127}, "notes_on_the_results": {"cautions": ["It had an imaginary mode of 2.8 cm⁻¹ at Γ, and was pushed along that and relaxed again."]}}, "dielectric_response": {"method": "Perturbation theory in r²SCAN+rVV10 by our DFT code, on one shifted k-point, with the ions' part from the harmonic modes at Γ. One soft mode can dominate that part in a cell.", "known_error": "These weren't checked against measurements, and defect levels in a quenched cell's gap can inflate them. In 99 chalcogenide cells the electronic constant was a median 6% above that of a method in VASP, and the static one 9%. In this cell, the program warned that the k-points may be too few for this response.", "electronic_dielectric_constant": 8.0, "static_dielectric_constant": 11.4, "mean_born_charges_e": {"Ge": 2.46, "Se": -0.4, "Te": 0.76}}, "run_times": ["r²SCAN+rVV10 relaxation, perturbation theory with a field and Allen–Feldman sums in our DFT code (100 atoms): 2,685 s on 16 vCPUs (AMD EPYC)."]}